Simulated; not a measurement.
{"formula": "Ca5MnPb3", "space_group": "P6_3/mcm", "property": "orbital make-up of the electronic states", "method": {"name": "r²SCAN, with Löwdin's projections of the states", "program": "our DFT code", "known_error": "In our tests on 61 crystals, our DFT code and VASP agreed within 0.05 eV on a centre and 1 point on a share nine times in ten, but another choice of orbitals often changes a share by 10 to 60% of itself, and typically moves a centre by 0.1 eV, or by 0.3 for an early metal's d and 0.7 for a metal's p."}, "notes": ["Our DFT code projects the states on free atoms' orbitals, made orthogonal by Löwdin's method, and our own script averages over energy, so counts and shares are approximate.", "A shell's centre is the mean energy of the middle 80% of its filled states, over all its element's atoms, and its marks are the means around their 10% and 90% points. Its count includes its share of the bonds, so a formally empty shell has one too.", "Energies are from the Fermi level, and states are counted down to −12 eV, or −17 for Pb 6s and Pb 6p. A shell may have gaps between its marks, so its centre is a mean and needn't be a level. Weight in a distant band can pull a mark far out, and the centre too.", "Densities of states are of both spins, and are converged to about 5%, except beside narrow peaks and in dips. Those at the Fermi level are averaged over about 0.1 eV, so beside a steep edge they take in its tail.", "The rest of the states lies in shells that aren't named, such as most elements' outer s, or in no orbital, as between the atoms. Most metals' empty p shells aren't projected on, so their neighbours' counts and shares take in part of that weight.", "The empty d shell of Ca is projected on for the shares, and not for the counts.", "The d shell of Ca is wide enough to take in part of the neighbours' states, so its weight at the Fermi level can be too high.", "These states are calculated without spin–orbit coupling, which would split Pb 6p.", "The remaining notes are on the crystal's structure and ground state.", "r²SCAN can give a metal moments that are too large, or that the real one lacks, and can choose the wrong order."], "structure": {"cell": {"a": 9.403, "c": 6.919}, "sites": [["Ca", "4d", "1/3", "2/3", 0], ["Ca", "6g", 0.3001, 0, 0.25], ["Mn", "2b", 0, 0, 0], ["Pb", "6g", 0.6441, 0, 0.25]], "relaxed_in": "r²SCAN", "starting_structure": "a calculated one from the Materials Project"}, "values": {"filled_shells": {"Mn 3d": {"electrons_per_atom": 5.3, "centre_eV": -4.22, "lower_mark_eV": -4.3, "upper_mark_eV": -3.0}, "Pb 6s": {"electrons_per_atom": 1.8, "centre_eV": -8.41, "lower_mark_eV": -8.8, "upper_mark_eV": -6.8}, "Pb 6p": {"electrons_per_atom": 4.2, "centre_eV": -1.49, "lower_mark_eV": -2.9, "upper_mark_eV": -0.5}}, "states_at_the_fermi_level_per_eV_per_atom": 0.32, "mean_states_per_eV_per_atom_in_ranges_from_the_fermi_level": {"−1.5 to 0 eV": 0.7, "−0.3 to 0 eV": 0.39, "0 to 0.3 eV": 0.26, "0 to 1.5 eV": 0.6}, "shares_at_the_fermi_level_percent": {"Pb 6p": 41, "Ca 3d": 40, "Mn 3d": 5, "Pb 6s": 1, "the rest": 14}, "states_at_the_fermi_level_per_eV_per_atom_of_its_element": {"Ca 3d": 0.23, "Mn 3d": 0.14, "Pb 6s": 0.005, "Pb 6p": 0.39}}, "ground_state": {"method": "r²SCAN", "program": "our DFT code", "energy_above_hull_meV_per_atom": 125, "magnetic_order": "antiferromagnetic"}, "notes_on_the_results": {"notes": ["Within 1.5 eV of the Fermi level the density of states, per eV and atom and averaged over about 0.1 eV, is highest (1.28) at +1.05 eV. Within 1.5 eV of the Fermi level it is lowest (0.22) at +0.40 eV."]}, "run_times": {"this_property": ["Our DFT code, r²SCAN single point with density of states, 2 runs (18 atoms, 5×5×5 k-mesh, 640-point k-mesh for the density of states, spin-polarised): 99 s to 1.9 min each on 16 vCPUs (AMD EPYC).", "Of these, the runs added for the analysis of the shells (methods run: r²SCAN) used 30 vCPU-minutes.", "Of these, the runs added for the analysis of the Fermi level (methods run: r²SCAN) used 26 vCPU-minutes.", "A calculation may also rest on runs that weren't added for it."]}}